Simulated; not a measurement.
{"series": "Ions by the loss of iPrCp from M(iPrCp), in the gas", "what_changes": "the central atom, M", "about": "These values are gathered from the members' own records, and the series may have further members that aren't given here. A pair of members is compared in the methods that have both. The methods disagree on it if two put it in opposite orders, each by more than any stated margin, and it's otherwise too close to tell if one is within that margin. Signs are counted likewise. A percentage is null where the mean size is within the margin. Agreement between methods doesn't show that they're right.", "quantities": [{"quantity": "the threshold at 0 K of dissociative attachment, with the electron on what is lost, in eV", "methods_and_checks": ["A threshold is the least energy that an electron has to bring for the parts at rest, with no barrier or resonance calculated, and a negative one means that the step gives out energy. Single points in PySCF, in a triple-zeta basis with diffuse functions (quadruple zeta for CCSD(T)), on ωB97X-D3(BJ) structures, with a shared spin–orbit shift and, unless the value is vertical, zero-point energy. A member may never have been made. Each ion has the lowest form that any start reached. Other isomers weren't searched for, and may lie lower. Thresholds of attachment aren't checked against measurements."], "members": [{"member": "e⁻ + La(iPrCp) → La + iPrCp⁻", "note": "The methods disagree on the spin of La(iPrCp): the triplet is lower in PBE0-D3(BJ) and r²SCAN-D4, by up to 0.03 eV. The relaxed La(iPrCp) is taken as the singlet in every method. In ωB97M-V, La(iPrCp) is a mixture of spins (⟨S²⟩ is 0.43, against 0.00 for a pure singlet), and no energy is corrected for that. Its own record has more doubts.", "ωB97M-V": 2.32, "PBE0-D3(BJ)": 2.38, "r²SCAN-D4": 2.28, "B2GP-PLYP-D3(BJ)": 2.48, "CCSD(T)": 2.3}, {"member": "e⁻ + Mo(iPrCp) → Mo + iPrCp⁻", "ωB97M-V": 0.57, "PBE0-D3(BJ)": 0.49, "r²SCAN-D4": 0.41, "B2GP-PLYP-D3(BJ)": 0.67}, {"member": "e⁻ + Ru(iPrCp) → Ru + iPrCp⁻", "note": "One determinant may give only part of the spin–orbit lowering of the free Ru, so thresholds that produce it may be too high.", "ωB97M-V": 1.59, "PBE0-D3(BJ)": 1.42, "r²SCAN-D4": 1.49, "B2GP-PLYP-D3(BJ)": 1.7}], "agreement": {"margin": 0.05, "all methods": {"on_each_member's_sign": {"agree": 3, "disagree": 0}, "on_each_pair's_order": {"agree": 3, "disagree": 0}}, "PBE0-D3(BJ) against ωB97M-V": {"on_each_member's_sign": {"agree": 3, "disagree": 0}, "on_each_pair's_order": {"agree": 3, "disagree": 0}, "mean_difference": -0.0633, "mean_absolute_difference_as_percent_of_the_mean_size": 6.9, "mean_absolute_difference_in_changes_between_members_as_percent_of_their_mean_size": 13.1}, "r²SCAN-D4 against ωB97M-V": {"on_each_member's_sign": {"agree": 3, "disagree": 0}, "on_each_pair's_order": {"agree": 3, "disagree": 0}, "mean_difference": -0.1, "mean_absolute_difference_as_percent_of_the_mean_size": 6.7, "mean_absolute_difference_in_changes_between_members_as_percent_of_their_mean_size": 6.9}, "B2GP-PLYP-D3(BJ) against ωB97M-V": {"on_each_member's_sign": {"agree": 3, "disagree": 0}, "on_each_pair's_order": {"agree": 3, "disagree": 0}, "mean_difference": 0.123, "mean_absolute_difference_as_percent_of_the_mean_size": 8.3, "mean_absolute_difference_in_changes_between_members_as_percent_of_their_mean_size": 3.4}}}, {"quantity": "the threshold at 0 K of dissociative ionisation, in eV", "methods_and_checks": ["A threshold is the least energy that an electron has to bring for the parts at rest, with no barrier or resonance calculated, and a negative one means that the step gives out energy. Single points in PySCF, in a triple-zeta basis with diffuse functions (quadruple zeta for CCSD(T)), on ωB97X-D3(BJ) structures, with a shared spin–orbit shift and, unless the value is vertical, zero-point energy. A member may never have been made. Each ion has the lowest form that any start reached. Other isomers weren't searched for, and may lie lower. The check that follows covers only the members that are marked as within it. On 16 measured thresholds of dissociative ionisation (of halomethanes, three hydrides and three carbonyls), ωB97M-V is off by a mean of 0.25 eV (2.1%), which passes the limit of 3% that was set beforehand, as do its trends."], "members": [{"member": "e⁻ + La(iPrCp) → La⁺ + iPrCp + 2 e⁻", "note": "The methods disagree on the spin of La(iPrCp): the triplet is lower in PBE0-D3(BJ) and r²SCAN-D4, by up to 0.03 eV. The relaxed La(iPrCp) is taken as the singlet in every method. In ωB97M-V, La(iPrCp) is a mixture of spins (⟨S²⟩ is 0.43, against 0.00 for a pure singlet), and no energy is corrected for that. Its own record has more doubts.", "ωB97M-V": 9.52, "PBE0-D3(BJ)": 9.52, "r²SCAN-D4": 9.43, "B2GP-PLYP-D3(BJ)": 9.83, "CCSD(T)": 9.74}, {"member": "e⁻ + Mo(iPrCp) → Mo⁺ + iPrCp + 2 e⁻", "ωB97M-V": 9.2, "PBE0-D3(BJ)": 9.33, "r²SCAN-D4": 9.5, "B2GP-PLYP-D3(BJ)": 9.41}, {"member": "e⁻ + Ru(iPrCp) → Ru⁺ + iPrCp + 2 e⁻", "note": "One determinant may give only part of the spin–orbit lowering of the free Ru⁺, so thresholds that produce it may be too high.", "ωB97M-V": 10.18, "PBE0-D3(BJ)": 10.38, "r²SCAN-D4": 10.62, "B2GP-PLYP-D3(BJ)": 10.62}], "agreement": {"margin": 0.05, "all methods": {"on_each_member's_sign": {"agree": 3, "disagree": 0}, "on_each_pair's_order": {"agree": 2, "disagree": 1}}, "PBE0-D3(BJ) against ωB97M-V": {"on_each_member's_sign": {"agree": 3, "disagree": 0}, "on_each_pair's_order": {"agree": 3, "disagree": 0}, "mean_difference": 0.11, "mean_absolute_difference_as_percent_of_the_mean_size": 1.1, "mean_absolute_difference_in_changes_between_members_as_percent_of_their_mean_size": 20.4}, "r²SCAN-D4 against ωB97M-V": {"on_each_member's_sign": {"agree": 3, "disagree": 0}, "on_each_pair's_order": {"agree": 2, "disagree": 1}, "mean_difference": 0.217, "mean_absolute_difference_as_percent_of_the_mean_size": 2.9, "mean_absolute_difference_in_changes_between_members_as_percent_of_their_mean_size": 54.1}, "B2GP-PLYP-D3(BJ) against ωB97M-V": {"on_each_member's_sign": {"agree": 3, "disagree": 0}, "on_each_pair's_order": {"agree": 3, "disagree": 0}, "mean_difference": 0.32, "mean_absolute_difference_as_percent_of_the_mean_size": 3.3, "mean_absolute_difference_in_changes_between_members_as_percent_of_their_mean_size": 23.5}}}, {"quantity": "the threshold at 0 K of dissociative attachment, with the electron on what remains, in eV", "methods_and_checks": ["A threshold is the least energy that an electron has to bring for the parts at rest, with no barrier or resonance calculated, and a negative one means that the step gives out energy. Single points in PySCF, in a triple-zeta basis with diffuse functions (quadruple zeta for CCSD(T)), on ωB97X-D3(BJ) structures, with a shared spin–orbit shift and, unless the value is vertical, zero-point energy. A member may never have been made. Each ion has the lowest form that any start reached. Other isomers weren't searched for, and may lie lower. Thresholds of attachment aren't checked against measurements."], "members": [{"member": "e⁻ + La(iPrCp) → La⁻ + iPrCp", "note": "The methods disagree on the spin of La(iPrCp): the triplet is lower in PBE0-D3(BJ) and r²SCAN-D4, by up to 0.03 eV. The relaxed La(iPrCp) is taken as the singlet in every method. In ωB97M-V, La(iPrCp) is a mixture of spins (⟨S²⟩ is 0.43, against 0.00 for a pure singlet), and no energy is corrected for that. Its own record has more doubts.", "ωB97M-V": 3.81, "PBE0-D3(BJ)": 3.62, "r²SCAN-D4": 3.49, "B2GP-PLYP-D3(BJ)": 3.95, "CCSD(T)": 3.67}, {"member": "e⁻ + Mo(iPrCp) → Mo⁻ + iPrCp", "ωB97M-V": 1.67, "PBE0-D3(BJ)": 1.79, "r²SCAN-D4": 1.7, "B2GP-PLYP-D3(BJ)": 1.87}, {"member": "e⁻ + Ru(iPrCp) → Ru⁻ + iPrCp", "note": "One determinant may give only part of the spin–orbit lowering of the free Ru⁻, so thresholds that produce it may be too high.", "ωB97M-V": 2.35, "PBE0-D3(BJ)": 2.29, "r²SCAN-D4": 2.27, "B2GP-PLYP-D3(BJ)": 2.6}], "agreement": {"margin": 0.05, "all methods": {"on_each_member's_sign": {"agree": 3, "disagree": 0}, "on_each_pair's_order": {"agree": 3, "disagree": 0}}, "PBE0-D3(BJ) against ωB97M-V": {"on_each_member's_sign": {"agree": 3, "disagree": 0}, "on_each_pair's_order": {"agree": 3, "disagree": 0}, "mean_difference": -0.0433, "mean_absolute_difference_as_percent_of_the_mean_size": 4.7, "mean_absolute_difference_in_changes_between_members_as_percent_of_their_mean_size": 14.5}, "r²SCAN-D4 against ωB97M-V": {"on_each_member's_sign": {"agree": 3, "disagree": 0}, "on_each_pair's_order": {"agree": 3, "disagree": 0}, "mean_difference": -0.123, "mean_absolute_difference_as_percent_of_the_mean_size": 5.5, "mean_absolute_difference_in_changes_between_members_as_percent_of_their_mean_size": 16.4}, "B2GP-PLYP-D3(BJ) against ωB97M-V": {"on_each_member's_sign": {"agree": 3, "disagree": 0}, "on_each_pair's_order": {"agree": 3, "disagree": 0}, "mean_difference": 0.197, "mean_absolute_difference_as_percent_of_the_mean_size": 7.5, "mean_absolute_difference_in_changes_between_members_as_percent_of_their_mean_size": 5.1}}}]}